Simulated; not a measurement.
{"film": "amorphous Ga–Zn oxide (Ga:Zn = 2:1)", "defect": "one added H", "method": "Plane-wave PAW DFT in VASP 6.6.1, with the potentials In_d, Ga_d_GW, Zn, O and H, at 450 eV, in a periodic amorphous cell of about 72 metal atoms, made self-consistent at the one k-point (¼, ¼, ¼). Each run begins with a rough one in PBEsol, which in a charged cell gives a BRMIX warning, as it starts from neutral atoms. Every run is a single point at a structure that r²SCAN relaxed in our DFT code, in a cell that a learned potential had quenched. A defect's structure is a minimum from a search about one site. It needn't be the lowest there, nor its charge the stable one. The cell has one defect for about 100 O, and a uniform background cancels any charge. Its O are matched to the perfect film's by the least movement, which also names any vacant site, and a distance from the defect is from the nearest of that site and its H. r²SCAN and LAK are meta-GGAs, and HSE06 is a screened hybrid. A quadrupole coupling, as NMR sees it, is C_Q = eQV_zz/h, where V_zz is the largest principal value in size of the electric field gradient at the nucleus, with the atoms at rest and no spin. η is that tensor's asymmetry, from 0 to 1, and near 1 the sign of C_Q means little. Q is 2.85783 for ²H, −25.58 for ¹⁷O, 772 for ¹¹⁵In, 107 for ⁷¹Ga and 122 for ⁶⁷Zn, in mb (Pyykkö, Mol. Phys. 116, 1328, 2018), the last good to 8%. The cores are frozen, so their polarisation is left out. The atoms described are any H, any hydroxyl's O, the nearest metal to any H on metal and, where electrons are trapped, the nearby metal or pair of metals whose spheres gain most s electrons in r²SCAN. Beside an H, those must also match the metals that hold the electrons in our DFT code. If that leaves no O or no metal, the most changed one is added, which is that within 4 Å whose 1s level the defect moves most, up or down. In, Ga and Zn count as bonded to O within 2.65, 2.35 and 2.5 Å, and to H within 2.45, 2.2 and 2.25, and H to O within 1.3.", "film's_making": "The film is modelled by 8 cubic, periodic and stoichiometric cells of 168 atoms, with no surface and no hydrogen of their own. A learned potential cooled each from a melt, at 10 K/ps from 1,900 to 700 K, at no pressure. r²SCAN relaxed the cells to zero pressure, though a cube keeps a shear stress of about 1 GPa, and aged them: it put a vacancy (neutral, and +2) or a proton at each O, or a hydride beside each metal atom, relaxed, undid that and relaxed again, and kept any form that was over 0.04 eV lower with no O–O or metal–metal bond. A wider search can still find lower ones. A sputtered or ALD film isn't made so, and its structure may differ.", "known_errors": "Against PySCF's r²SCAN with all electrons in 11 small molecules, the gradients at In, Ga and Zn were on average 10 to 12% too small with the usual potentials, and 2 to 4% with semicore ones, which free the next s and p shells. With either they were about 4% too small at O, and 3% too large at H. In four cells of amorphous InGaZnO₄, semicore potentials raised In's by 10%, Ga's by 9% and Zn's by 4%. No value here is corrected for that. In five defects' cells with the usual potentials, a cutoff of 600 eV or four k-points moved an element's in r²SCAN by under 1% on average. No larger cell was tried, and no second code has repeated a film.", "lab_check": "Against seven measured couplings of Zn, Ga and O in crystalline oxides and hydroxides, r²SCAN's median miss was 20%, which misses our bar of 15%, LAK's 20% and HSE06's 18%. r²SCAN's were 20 to 26% too small at three Ga, 43% at the one Zn, and up to 17% too large at three O. With semicore potentials, which we tried afterwards, its median miss was 18%. We found none at In or H, or in a film.", "series": "Quadrupole couplings: added H atoms in amorphous Ga–Zn oxide (Ga:Zn = 2:1)", "cell": {"name": "cell 6, site 79", "atoms_with_no_defect": "Ga48 Zn24 O96", "side_Å": 12.84, "film's_density_g/cm³": 5.08}, "charge": "−1", "hydrogen_is": "a hydroxyl", "atoms_within_4_Å_of_the_defect_or_described_below,_by_their_numbers_in_this_cell,_xyz_in_Å": "H 168: 0.00 0.00 0.00; O 95: 0.45 0.73 0.47; O 157: -0.38 -1.59 -1.17; O 91: 1.86 0.13 -1.64; Ga 40: 1.52 1.78 -0.84; Zn 53: 1.56 -1.71 -1.14; Ga 35: -0.74 2.41 1.04; Zn 52: 1.05 0.39 2.51; O 136: -2.27 1.45 0.69; Zn 71: -1.24 -2.61 0.23; Ga 6: -1.20 -0.80 -2.59; O 121: -1.48 0.99 -2.37; O 132: -0.76 -0.15 2.96; O 86: 2.36 -1.93 0.61; O 79: 0.12 3.11 -0.53; Ga 44: -1.77 -1.61 2.33; O 129: 0.54 2.34 2.36; Zn 49: -2.88 1.62 -1.17; O 122: 2.81 2.34 0.38", "about_this_form": ["Its H is bonded as at charge +1, and metals nearby trap the two further electrons. Except in Ga-rich films with no In, such forms nearly always lie over their site's form at +1 in HSE06, even with the Fermi level at the conduction edge.", "The film doesn't go back once this defect is undone, so its changes include a lasting rearrangement."], "nuclei": [{"nucleus": "²H of atom 168", "is": "a hydroxyl's H", "neighbours_(and_how_many_O_each_metal_has)": "nearest O at 0.976 and 2.01 Å; its O has Ga at 2.00 Å (5 O), Ga at 2.14 Å (5 O), Zn at 2.15 Å (4 O)", "C_Q_MHz": {"r²SCAN": 0.259, "LAK": 0.259, "HSE06": 0.26}, "η": {"r²SCAN": 0.02, "LAK": 0.02, "HSE06": 0.02}}, {"nucleus": "¹⁷O of atom 95", "is": "a hydroxyl's O", "neighbours_(and_how_many_O_each_metal_has)": "Ga at 2.00 Å (5 O), Ga at 2.14 Å (5 O), Zn at 2.15 Å (4 O); H at 0.976 Å", "from_the_defect_Å": 0.98, "in_the_perfect_film": "Ga at 1.82 Å (4 O), Zn at 1.90 Å (3 O), Ga at 1.93 Å (5 O)", "moved_from_there_Å": 3.67, "in_the_perfect_film_in_r²SCAN": {"C_Q_MHz": 3.63, "η": 0.05}, "C_Q_MHz": {"r²SCAN": -5.75, "LAK": -5.97, "HSE06": -5.79}, "η": {"r²SCAN": 0.46, "LAK": 0.43, "HSE06": 0.46}}, {"nucleus": "⁷¹Ga of atom 44", "is": "a metal with a share of the trapped electrons", "neighbours": "O at 1.88, 1.89 and 2.01 Å; nearest metal Zn at 2.39 Å", "from_the_defect_Å": 3.34, "in_the_perfect_film": "O at 1.82, 1.83, 1.84 and 1.87 Å; nearest metal Ga at 2.81 Å", "moved_from_there_Å": 0.53, "s_electrons_gained_in_r²SCAN": 0.13, "in_the_perfect_film_in_r²SCAN": {"C_Q_MHz": 19.6, "η": 0.68}, "C_Q_MHz": {"r²SCAN": -30.8, "LAK": -31.8, "HSE06": -32.2}, "η": {"r²SCAN": 0.51, "LAK": 0.5, "HSE06": 0.5}}, {"nucleus": "⁶⁷Zn of atom 71", "is": "a metal with a share of the trapped electrons", "neighbours": "O at 1.91, 1.93 and 2.45 Å; nearest metal Ga at 2.39 Å", "from_the_defect_Å": 2.9, "in_the_perfect_film": "O at 1.83, 1.84 and 1.90 Å; nearest metal Zn at 2.98 Å", "moved_from_there_Å": 0.58, "s_electrons_gained_in_r²SCAN": 0.05, "in_the_perfect_film_in_r²SCAN": {"C_Q_MHz": 60.2, "η": 0.34}, "C_Q_MHz": {"r²SCAN": 44.1, "LAK": 45.0, "HSE06": 45.4}, "η": {"r²SCAN": 0.29, "LAK": 0.3, "HSE06": 0.32}}], "other_atoms_within_4_Å": {"columns": "the atom (and its neighbours), its distance from the defect in Å, C_Q in MHz in the perfect film in r²SCAN, the same here in r²SCAN, LAK and HSE06, and η here in r²SCAN", "rows": ["O 157 (GaZn2) 2.01 5.71 5.09 4.77 5.23 0.69", "O 91 (Ga2Zn) 2.48 5.27 4.01 3.57 4.27 0.52", "Ga 40 (5 O, was 4 O) 2.49 19.5 -16.8 -17.0 -17.5 0.49", "Zn 53 (4 O) 2.58 -14.9 -10.4 -10.5 -10.8 0.84", "Ga 35 (5 O, was 4 O) 2.72 -21.5 -23.0 -23.3 -23.9 0.39", "Zn 52 (4 O) 2.75 46.5 25.4 25.9 25.8 0.69", "O 136 (Ga2Zn) 2.78 5.30 5.87 5.54 6.03 0.71", "Ga 6 (4 O) 2.96 20.8 20.9 21.0 21.8 0.57", "O 121 (GaZn2) 2.96 5.09 4.86 4.58 4.99 0.59", "O 132 (Ga2Zn) 3.06 4.62 4.90 4.55 5.07 0.62", "O 86 (Ga2Zn) 3.11 5.44 5.11 4.79 5.29 0.09", "O 79 (Ga3) 3.16 6.22 5.66 5.32 5.88 0.12", "O 129 (Ga2Zn) 3.37 5.51 4.39 4.23 4.46 0.53", "Zn 49 (4 O) 3.50 12.1 10.7 10.9 11.2 0.37", "O 122 (Ga2Zn) 3.68 3.60 3.46 3.22 3.62 0.95"]}, "run_times": ["r²SCAN ground state, with core levels and field gradients, in VASP, 2 runs (168 to 169 atoms): 411 to 508 s each on 16 vCPUs (AMD EPYC, Intel Xeon).", "LAK ground state, with core levels and field gradients, in VASP (169 atoms): 818 s on 16 vCPUs (Intel Xeon).", "HSE06 ground state, with core levels and field gradients, in VASP (169 atoms): 2,670 s on 16 vCPUs (AMD EPYC)."]}